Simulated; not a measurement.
{"formula": "FePt6Ga", "space_group": "P4/mmm", "property": "magnetic ground state among collinear orders", "method": {"name": "r²SCAN", "program": "dft", "known_error": "On metals of V to Ni other than oxides and halides in our tests, it told rightly whether a magnet has a net moment or is an antiferromagnet in 82 of 96, made strong magnets' net moments 14% too large on average, and gave moments to 13 of 22 that have no magnetic order. Its competing phases and elements may have used any of our builds. Put on one zero, their energies agreed within 0.13 meV per atom in nine of ten, but about one magnetic run in fifty ended in another state."}, "notes": ["The moments are spins alone, and a site's is that within a sphere whose radius is about 0.4 of its atom's shortest bond.", "A label such as Pt3 counts that element's sites, in the structure's order.", "The values with spin–orbit coupling rest on a further run, with no atom moved and the spins started along c. All the others leave it out.", "r²SCAN puts the magnetic metals Cr, Fe and Co too low in energy beside many of their compounds, so one that has been made can seem unstable, most of all where that element is among its competing phases.", "Plain r²SCAN's moments in the antiferromagnetic metals that we tested were about right where the measured ones are large, but 1 to 2 μB too high where those are about 2 μB or less. Plain r²SCAN also gives moments, small or large, to many metals that have no magnetic order."], "caution": "Some of these results are doubtful; see the notes after them.", "values": {"magnetic_order": "antiferromagnetic", "kind_of_order_is_decided_in_this_method": true, "net_moment_μB_per_formula_unit": 0.0, "site_moments_μB": {"Fe": [3.64, -3.64], "Pt3": [0.1, -0.1, 0.0]}, "with_spin_orbit": {"sizes_of_spin_moments_μB": {"Fe": 3.62}}, "without_it_on_the_same_k_points": {"sizes_of_spin_moments_μB": {"Fe": 3.64}}, "list_of_orders": [{"order": "the ground state's order (spins opposed in half of the Fe–Fe pairs at 3.90 Å and all at 7.80 Å)", "energy_meV_per_magnetic_atom": -48}, {"order": "spins opposed in half of the Fe–Fe pairs at 3.90 Å and none at 7.80 Å", "energy_meV_per_magnetic_atom": -40}, {"order": "spins opposed in none of the Fe–Fe pairs at 3.90 Å and all at 7.80 Å", "energy_meV_per_magnetic_atom": -5.6}, {"order": "spins opposed in all of the Fe–Fe pairs at 3.90 Å and all at 7.80 Å", "energy_meV_per_magnetic_atom": -5.6}, {"order": "parallel spins", "energy_meV_per_magnetic_atom": 0}]}, "structure": {"cell": {"a": 3.892, "c": 7.816}, "sites": [["Fe", "1a", 0, 0, 0], ["Pt", "1c", 0.5, 0.5, 0], ["Pt", "1d", 0.5, 0.5, 0.5], ["Pt", "4i", 0, 0.5, 0.2472], ["Ga", "1b", 0, 0, 0.5]], "relaxed_in": "r²SCAN", "starting_structure": "a calculated one from the Alexandria database"}, "ground_state": {"method": "r²SCAN", "program": "dft", "energy_above_hull_meV_per_atom": 9}, "notes_on_the_results": {"notes": ["By their coarse meshes of k-points, the list's energies can be several meV off.", "Spins are opposed in half of the Fe–Fe pairs at 3.89 Å and in all at 5.50 Å. The spins form alternating (101) layers, 3.5 Å apart.", "This is the lowest state found from eight collinear starts. The list's distances and energies, per Fe, are from rougher runs with fewer k-points, on the structure relaxed from parallel spins. With the two compared states relaxed and with the full k-points, this state lies 48 meV per Fe below parallel spins. The list leaves out further states, from +3.7 up."]}}